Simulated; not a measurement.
{"material": "amorphous SiO₂/largely crystalline HfO₂ with an oxide layer of 75% Y and 25% Ta", "family": "dipole layers between amorphous silica and largely crystalline hafnia", "design": {"dopant": "Y", "codopant": "Ta", "share": 25}, "added_cations_1e14_per_cm2": {"Ta": 1.81, "Y": 5.44}, "method": "Learned potentials made this structure. NEP89 quenched the two films, and PET-MAD relaxed them, and then, with every mass set to 25 u, melted the middle of the stack at 5000 K, held it at 3200 K for 4.5 ps, cooled it to 1400 K in 9 ps and then to 100 K, and relaxed it. r²SCAN at 500 eV (PAW, Γ point, dipole correction) then relaxed it for up to 12 steps, towards 0.12 eV/Å. Atoms tagged 0 stayed where the potentials put them, and those tagged 2 moved as one body. The undoped stacks' and crystalline oxides' values were calculated beforehand in the DFT code, with the same PAW files. A threshold shift is the vacuum step of a blank, which is the same stack with a layer of HfO₂, less this stack's.", "check_against_measurements": "This method missed its check: for six elements, differences between mean shifts were 0.32 V off, where 0.25 was allowed and predicting no change gives 0.44. That supports a large change's direction, and not its size. The other quantities are unchecked. Measured with Y alone, in other stacks: −0.14 V for 0.1 nm of its oxide, and −0.22 V for 0.7 nm (Zheng et al., IEEE Transactions on Electron Devices, 2022).", "limits": "There is no silicon channel, gate metal or fixed charge, and the layer was put at the interface by hand. The potentials have no explicit long-range electrostatics. PET-MAD's energies favour large dipoles more than r²SCAN's do, so it probably exaggerates differences between layers. The slab's free faces can set its gap. The melt's height is fixed by an assumed volume for each oxide, which the added thickness mostly repeats.", "note": "This is one small glass. Its step scatters from glass to glass by 0.6 to 1.2 V, depending on the layer, so only the mean of many is a prediction. A state's shares are as the DFT code divides it among the atoms, and another division would give other shares.", "zero_of_the_shifts": "The blank only adds HfO₂ to HfO₂, which should shift nothing, yet its vacuum step lies 0.26 ± 0.05 V from that of the stack with no layer, for an unknown cause. So the zero of these shifts is unsure by about that much, and those from the blank were mostly more negative than the measured ones. This layer's mean shift is negative from the blank and positive from the stack with no layer, so the calculation doesn't show which way it moves a threshold.", "threshold_shift_of_all_cells_V": {"mean": -0.205, "standard_error": 0.072, "cells": 128, "mean_from_the_stack_with_no_layer": 0.06}, "r2SCAN": {"vacuum_step_hafnia_less_silica_eV": -1.447, "slab_gap_eV": 4.033, "highest_filled_state_shares": {"Si": 0.0, "O": 0.94, "Hf": 0.05, "Ta": 0.0, "Y": 0.01}, "lowest_empty_state_shares": {"Si": 0.0, "O": 0.41, "Hf": 0.07, "Ta": 0.47, "Y": 0.04}, "threshold_shift_V": -0.574, "largest_force_left_eV_per_angstrom": 0.115, "dopants": {"Ta": {"effective_coordination_number": 4.86, "oxygen_bond_angstrom": 1.938, "share_of_its_oxygens_on_Si": 0.45, "share_of_its_oxygens_on_Hf": 0.36}, "Y": {"effective_coordination_number": 5.23, "oxygen_bond_angstrom": 2.241, "share_of_its_oxygens_on_Si": 0.16, "share_of_its_oxygens_on_Hf": 0.76}}, "Si_O_Si_bridges": 43, "oxygens_on_one_Si": 10, "O_O_bonds": 0}, "structure_from_the_learned_potentials": {"cell_angstrom": [10.5, 10.5, 29.0], "elements": "Si O O Si O O Si O O O O O O O O O O O Si Si O Si O O O O Si Si O O Si O O Si Si O Si O Si Si O O O O Si Si O O O O O O O Si Si O O O Si Si Si O O Si O O O Si O O O Si O Hf Hf O Hf O O O Hf O O Hf O O O O O O Hf Hf Hf O O O O Hf O Hf Hf O O Hf Hf O O Hf O Hf Hf O Hf O Hf O Hf O O O O O Hf O O Hf O O O Hf O O O O O O O O O O O Hf O Hf Ta O O O Y O O Y Y Y O O O Y O Y O Ta O O O O", "tags": "1101100101110010011011110110010001000101000001111001001000110110100010101112221221122122211212112222111212211222211211112211221211212112212211121111111111111111111111", "positions_angstrom": [[3.816, 1.5, 12.63], [3.776, 6.861, 9.52], [6.627, 9.704, 5.249], [9.174, 1.822, 11.908], [8.676, 6.823, 9.049], [6.718, 4.893, 7.443], [4.509, 2.993, 8.156], [5.879, 2.951, 9.033], [7.6, 8.615, 7.541], [2.434, 1.979, 18.179], [5.18, 9.134, 15.116], [5.168, 0.599, 12.573], [5.556, 5.339, 5.106], [1.045, 4.351, 5.766], [4.181, 9.556, 9.624], [8.348, 3.036, 8.106], [1.243, 9.675, 5.38], [7.667, 4.704, 9.997], [2.1, 6.645, 13.95], [0.204, 8.68, 6.156], [4.185, 3.061, 12.403], [6.744, 0.312, 12.899], [0.055, 0.951, 12.147], [0.54, 8.025, 10.42], [4.457, 6.346, 7.225], [8.964, 2.724, 13.239], [4.746, 8.067, 10.112], [7.862, 9.688, 6.326], [9.864, 2.401, 6.069], [10.331, 4.792, 9.7], [4.021, 10.445, 8.265], [7.293, 3.114, 5.658], [2.915, 6.08, 5.132], [0.225, 3.225, 9.618], [3.371, 5.82, 8.288], [4.822, 3.277, 6.576], [7.117, 3.914, 8.686], [7.815, 0.892, 11.834], [1.555, 5.878, 6.022], [9.006, 5.646, 10.108], [3.652, 4.265, 8.705], [3.831, 10.454, 5.145], [1.917, 5.953, 7.603], [3.85, 1.557, 8.355], [6.113, 4.17, 6.104], [1.264, 1.031, 11.055], [6.361, 8.025, 9.748], [2.583, 5.463, 17.9], [6.833, 9.193, 13.011], [1.891, 1.73, 5.998], [5.171, 9.845, 7.284], [1.426, 2.564, 10.509], [8.015, 0.734, 6.814], [0.844, 2.901, 6.502], [0.02, 7.45, 11.874], [9.223, 9.119, 5.648], [2.683, 10.059, 7.43], [0.941, 3.118, 8.116], [0.038, 9.185, 9.378], [7.827, 8.21, 9.06], [2.395, 0.167, 5.943], [4.705, 7.932, 11.732], [10.049, 8.508, 12.958], [8.362, 2.306, 6.635], [0.868, 0.029, 9.827], [4.749, 7.971, 5.226], [0.517, 7.113, 5.764], [4.431, 6.442, 5.611], [8.91, 9.307, 9.65], [0.293, 8.938, 7.763], [9.437, 2.5, 10.428], [5.069, 9.499, 5.685], [2.316, 7.268, 20.11], [6.319, 2.117, 19.817], [9.084, 0.189, 18.521], [3.671, 9.084, 22.075], [4.788, 7.335, 22.364], [6.153, 0.332, 23.836], [2.686, 9.097, 18.276], [3.67, 5.589, 22.076], [4.786, 0.334, 22.361], [3.053, 3.638, 16.261], [0.45, 3.627, 16.174], [7.452, 9.078, 23.465], [3.671, 2.086, 22.074], [7.92, 0.97, 16.972], [8.921, 5.581, 22.076], [6.198, 2.078, 21.878], [8.596, 0.328, 23.886], [0.153, 5.716, 17.835], [9.283, 7.41, 18.038], [2.203, 9.082, 23.468], [1.288, 5.669, 19.772], [3.347, 3.836, 23.888], [2.241, 0.323, 20.102], [4.999, 3.857, 20.177], [8.596, 3.826, 23.885], [4.786, 3.837, 22.362], [8.601, 7.33, 23.892], [7.448, 2.077, 23.462], [3.669, 0.323, 18.639], [10.255, 7.26, 20.076], [8.904, 7.738, 16.169], [2.2, 2.084, 23.464], [3.747, 3.718, 18.355], [0.904, 3.835, 23.838], [8.923, 9.078, 22.075], [1.281, 8.97, 19.766], [5.005, 0.332, 20.273], [10.04, 7.33, 22.367], [10.036, 3.829, 22.362], [0.952, 9.073, 21.884], [7.451, 5.579, 23.465], [3.67, 0.406, 16.555], [6.317, 9.183, 19.731], [3.352, 7.337, 23.894], [1.088, 2.074, 19.787], [7.831, 5.941, 18.264], [5.108, 2.041, 18.187], [5.384, 9.61, 18.033], [6.199, 9.076, 21.88], [6.159, 7.33, 23.838], [8.589, 2.141, 15.141], [10.221, 1.897, 18.262], [6.154, 3.833, 23.836], [2.2, 5.585, 23.468], [5.667, 3.79, 15.119], [0.948, 2.078, 21.88], [10.35, 3.876, 20.172], [3.962, 3.65, 14.327], [6.199, 5.58, 21.88], [3.242, 1.718, 14.201], [0.949, 5.578, 21.882], [2.36, 3.845, 19.848], [8.229, 3.82, 16.192], [3.347, 0.336, 23.886], [8.92, 2.077, 22.072], [8.015, 8.782, 18.811], [0.909, 7.329, 23.843], [0.905, 0.334, 23.837], [7.531, 0.547, 19.778], [6.313, 5.448, 19.586], [5.605, 7.306, 20.07], [10.037, 0.329, 22.362], [5.375, 8.05, 13.557], [9.35, 6.333, 11.54], [7.515, 3.654, 19.512], [10.1, 0.934, 15.306], [3.201, 8.752, 16.174], [10.47, 9.184, 18.089], [7.058, 0.945, 14.39], [10.092, 9.165, 14.967], [1.735, 1.406, 15.949], [5.863, 0.426, 16.309], [2.695, 0.727, 11.759], [6.13, 6.556, 14.249], [1.588, 9.751, 15.38], [6.733, 5.375, 16.105], [1.324, 6.689, 12.565], [9.253, 3.916, 18.166], [5.302, 5.097, 17.876], [1.571, 5.055, 16.334], [10.237, 0.287, 20.255], [1.277, 6.859, 15.395], [2.477, 5.086, 14.325], [3.423, 7.549, 14.102]]}, "structure_after_r2SCAN": {"cell_angstrom": [10.5, 10.5, 29.0], "elements": "Si O O Si O O Si O O O O O O O O O O O Si Si O Si O O O O Si Si O O Si O O Si Si O Si O Si Si O O O O Si Si O O O O O O O Si Si O O O Si Si Si O O Si O O O Si O O O Si O Hf Hf O Hf O O O Hf O O Hf O O O O O O Hf Hf Hf O O O O Hf O Hf Hf O O Hf Hf O O Hf O Hf Hf O Hf O Hf O Hf O O O O O Hf O O Hf O O O Hf O O O O O O O O O O O Hf O Hf Ta O O O Y O O Y Y Y O O O Y O Y O Ta O O O O", "tags": "1101100101110010011011110110010001000101000001111001001000110110100010101112221221122122211212112222111212211222211211112211221211212112212211121111111111111111111111", "positions_angstrom": [[3.906, 1.406, 12.388], [3.749, 6.863, 9.501], [6.627, 9.704, 5.249], [9.215, 1.761, 11.785], [8.662, 6.79, 9.002], [6.718, 4.893, 7.443], [4.509, 2.993, 8.156], [5.878, 2.953, 9.028], [7.6, 8.615, 7.541], [2.387, 1.868, 17.874], [5.182, 9.127, 14.863], [5.244, 0.495, 12.281], [5.556, 5.339, 5.106], [1.045, 4.351, 5.766], [4.18, 9.549, 9.603], [8.348, 3.036, 8.106], [1.243, 9.675, 5.38], [7.668, 4.685, 10.005], [2.146, 6.555, 13.746], [0.204, 8.68, 6.156], [4.258, 2.964, 12.145], [6.802, 0.215, 12.674], [0.11, 0.932, 12.075], [0.556, 8.016, 10.33], [4.457, 6.346, 7.225], [8.974, 2.666, 13.096], [4.738, 8.06, 10.044], [7.862, 9.688, 6.326], [9.864, 2.401, 6.069], [10.341, 4.795, 9.699], [4.021, 10.445, 8.265], [7.293, 3.114, 5.658], [2.915, 6.08, 5.132], [0.259, 3.236, 9.604], [3.371, 5.82, 8.288], [4.822, 3.277, 6.576], [7.117, 3.914, 8.686], [7.892, 0.805, 11.642], [1.555, 5.878, 6.022], [9.001, 5.633, 10.078], [3.652, 4.265, 8.705], [3.831, 10.454, 5.145], [1.917, 5.953, 7.603], [3.85, 1.557, 8.355], [6.113, 4.17, 6.104], [1.293, 1.023, 10.962], [6.35, 7.987, 9.705], [2.583, 5.321, 17.605], [6.915, 9.098, 12.805], [1.891, 1.73, 5.998], [5.171, 9.845, 7.284], [1.46, 2.585, 10.499], [8.015, 0.734, 6.814], [0.844, 2.901, 6.502], [0.03, 7.439, 11.769], [9.223, 9.119, 5.648], [2.683, 10.059, 7.43], [0.941, 3.118, 8.116], [0.017, 9.195, 9.348], [7.824, 8.181, 9.044], [2.395, 0.167, 5.943], [4.669, 7.92, 11.646], [10.066, 8.508, 12.832], [8.362, 2.306, 6.635], [0.83, 0.059, 9.736], [4.749, 7.971, 5.226], [0.517, 7.113, 5.764], [4.431, 6.442, 5.611], [8.896, 9.278, 9.648], [0.293, 8.938, 7.763], [9.48, 2.46, 10.33], [5.069, 9.499, 5.685], [2.275, 7.155, 19.784], [6.295, 1.963, 19.491], [9.03, 0.058, 18.201], [3.631, 8.937, 21.739], [4.749, 7.188, 22.028], [6.114, 0.186, 23.5], [2.623, 8.984, 17.968], [3.63, 5.442, 21.739], [4.746, 0.187, 22.025], [3.063, 3.506, 15.958], [0.449, 3.491, 15.82], [7.412, 8.931, 23.128], [3.631, 1.94, 21.737], [7.814, 0.924, 16.748], [8.882, 5.434, 21.74], [6.158, 1.932, 21.542], [8.556, 0.181, 23.55], [0.152, 5.565, 17.544], [9.25, 7.248, 17.749], [2.164, 8.936, 23.132], [1.288, 5.534, 19.452], [3.307, 3.689, 23.552], [2.19, 0.198, 19.802], [4.961, 3.696, 19.852], [8.556, 3.68, 23.549], [4.746, 3.69, 22.025], [8.561, 7.183, 23.556], [7.409, 1.931, 23.126], [3.609, 0.202, 18.345], [10.223, 7.145, 19.746], [8.849, 7.412, 15.868], [2.161, 1.938, 23.127], [3.727, 3.588, 18.047], [0.865, 3.688, 23.501], [8.883, 8.931, 21.739], [1.217, 8.847, 19.434], [4.962, 0.198, 19.943], [10.0, 7.183, 22.031], [9.996, 3.683, 22.026], [0.912, 8.926, 21.548], [7.411, 5.432, 23.128], [3.597, 0.31, 16.28], [6.265, 9.044, 19.374], [3.313, 7.19, 23.558], [1.052, 1.95, 19.464], [7.822, 5.793, 18.029], [5.07, 1.907, 17.86], [5.322, 9.502, 17.696], [6.16, 8.929, 21.544], [6.119, 7.183, 23.502], [8.591, 2.027, 14.959], [10.165, 1.776, 17.971], [6.115, 3.686, 23.5], [2.161, 5.438, 23.131], [5.723, 3.661, 14.867], [0.908, 1.931, 21.544], [10.332, 3.743, 19.868], [4.032, 3.57, 14.058], [6.159, 5.433, 21.543], [3.372, 1.606, 13.963], [0.909, 5.432, 21.546], [2.339, 3.712, 19.551], [8.253, 3.722, 15.963], [3.307, 0.189, 23.55], [8.881, 1.93, 21.736], [7.956, 8.648, 18.436], [0.87, 7.182, 23.507], [0.865, 0.188, 23.501], [7.495, 0.384, 19.485], [6.276, 5.294, 19.288], [5.569, 7.163, 19.732], [9.997, 0.182, 22.026], [5.445, 7.984, 13.391], [9.331, 6.345, 11.493], [7.483, 3.505, 19.241], [10.046, 0.756, 15.163], [3.208, 8.674, 15.897], [10.404, 9.047, 17.684], [7.054, 0.879, 14.155], [10.098, 8.997, 14.864], [1.721, 1.3, 15.62], [5.765, 0.467, 16.016], [2.742, 0.644, 11.568], [6.174, 6.466, 14.057], [1.605, 9.652, 15.049], [6.813, 5.292, 15.84], [1.342, 6.649, 12.384], [9.215, 3.798, 17.926], [5.31, 4.934, 17.568], [1.562, 4.913, 16.035], [10.195, 0.109, 19.908], [1.289, 6.755, 15.165], [2.508, 4.986, 14.072], [3.487, 7.416, 13.942]]}, "run_times": ["melt and quench of 2 cells with the learned potential PET-MAD, 64 runs (166 atoms): 3,038 to 5,411 s each on 4 vCPUs (AMD EPYC).", "r²SCAN relaxation, 128 runs (166 atoms): 117 to 782 s each on 16 vCPUs (AMD EPYC, Intel Xeon).", "HSE06 single point, 4 runs (166 atoms): 373 to 841 s each on 16 vCPUs (AMD EPYC, Intel Xeon)."]}